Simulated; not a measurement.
{"formula": "Fe0.5Rh1.5MnAl", "space_group": "Fm-3m", "property": "random alloy", "of": {"alloy": "(Fe1-xRhx)2MnAl", "x": 0.75}, "method": {"name": "r²SCAN on a special quasirandom cell of 64 atoms, at 0 K and without the entropy of mixing", "program": "The DFT code, and icet 4.0 for the arrangement", "known_error": "We have no test on such alloys, and in our tests on eight alloys of two metals, the mixing energy missed the measured or fitted one by 17 meV per atom on average, and by 48 in Cu–Au."}, "notes": ["In our tests on metals, r²SCAN made strong magnets' moments 14% too large on average, and gave moments to many that have no magnetic order, which can also shift a mixing energy.", "Spin–orbit coupling is left out, though it is strong on Rh, and can change or remove the moments, and with them the order and any gap.", "The distances are means over each shared site's 8 nearest atoms.", "r²SCAN puts the magnetic metals Cr, Fe and Co too low in energy beside many of their compounds, so one that has been made can seem unstable, most of all where that element is among its competing phases. In our tests, the formation energies of CoSb, Co₂P, Zr₂Co, HfCo₂, FeGe, FeSi and Cr₃Si lay about 0.1 to 0.2 eV per atom above measured ones, but those of Pt's alloys with Cr or Fe (CrPt₃, FePt, FePt₃ and Fe₃Pt) lay about as far below."], "structure": {"cell": {"a": 5.981}, "sites": [[{"Fe": 0.25, "Rh": 0.75}, "8c", 0.25, 0.25, 0.25], ["Mn", "4a", 0, 0, 0], ["Al", "4b", 0.5, 0.5, 0.5]], "relaxed_in": "r²SCAN", "starting_structure": "one between the relaxed Fe2MnAl and Rh2MnAl, both begun in the structure of Fe2MnAl, which is a calculated one from the Materials Project"}, "values": {"mixing_energy_meV_per_atom": 26.7, "interaction_parameter_eV_per_shared_site": 0.284, "formation_energy_eV_per_atom": -0.633, "net_spin_moment_μB_per_atom": 0.0, "mean_sizes_of_spin_moments_in_atomic_spheres_μB": {"Fe": 2.37, "Rh": 0.14, "Mn": 3.71}, "density_g_per_cm3": 8.2, "volume_Å3_per_atom": 13.37, "volume_above_vegards_law_percent": -0.9, "mean_nearest_neighbour_distances_Å": {"Fe–Mn": 2.57, "Fe–Al": 2.6, "Rh–Mn": 2.6, "Rh–Al": 2.59}}, "ground_state": {"method": "r²SCAN", "program": "dft", "energy_above_hull_meV_per_atom": 111}, "notes_on_the_results": {"notes": ["Rh2MnAl relaxes far from this structure, into space group Fm-3m, and the mixing energy and Vegard's law are taken from that form.", "Among measured and predicted phases the hull is of MnRh6Al5 (Cmmm), Mn3Rh (Pm-3m), MnRh4Al3 (I4/mmm) and Fe, and lies 84 meV per atom below those end members.", "The mixing energy takes the end members on the cell's own k-points, and would be 26.7 meV per atom with them on their usual meshes. In our tests on small cells of metals, the k-points left errors of up to 4 meV per atom in the mixing energy.", "The cell's spins were started in the antiferromagnetic order that was found for Rh2MnAl. No other start was tried, so a lower state may exist, and a real alloy's spins may be disordered. The mixing energy is taken from each end member's own lowest state, which for Fe2MnAl is antiferromagnetic.", "Rh2MnAl has no spin on some or all of the sites of Fe, whose spins were started in both directions, which needn't be their own order.", "The structure is the supercell's average, in Fe2MnAl's symmetry, and the atoms lie up to 0.12 Å from its sites. A learned potential took the relaxation's first steps, and DFT finished it.", "The formation energy is relative to ferromagnetic bcc Fe, fcc Rh, antiferromagnetic δ-Mn (lower in r²SCAN than its usual form) and fcc Al."]}, "run_times": {"this_property": ["r²SCAN single point, 24 runs: from 4 s (4 atoms, 1,024 k-points, light settings) to 20 s (8 atoms, 512 k-points, spin-polarised, light settings) on 4 vCPUs, summing to 3.2 min.", "r²SCAN relaxation, 8 runs (spin-polarised): from 9 s (4 atoms, 9×9×9 k-mesh, 6 steps) to 51 s (4 atoms, 16×16×16 k-mesh, 5 steps) on 4 vCPUs, summing to 3.7 min.", "r²SCAN single point, 3 runs (8 atoms, 512 k-points, spin-polarised, light settings): 19 to 65 s each on 4 vCPUs, summing to 1.8 min.", "r²SCAN single point with band energies (8 atoms, 968 k-points, bands at 205 k-points, spin-polarised): 50 s on 4 vCPUs (AMD EPYC).", "The learned potential PET-OMat, first guess at the structure, which DFT may not use (8 atoms): 7 s on 4 vCPUs (Intel Xeon).", "r²SCAN single point, 15 runs (spin-polarised): from 12 s (8 atoms, 392 k-points, light settings) to 26 s (16 atoms, 200 k-points, light settings) on 4 vCPUs (AMD EPYC), summing to 4.2 min.", "r²SCAN single point, 11 runs (spin-polarised): from 12 s (16 atoms, 256 k-points, light settings) to 8.4 min (64 atoms, 108 k-points) on 16 vCPUs (AMD EPYC), summing to 11 min.", "r²SCAN relaxation, 3 runs (spin-polarised): from 17 s (8 atoms, 392 k-points, 6 steps) to 12 min (64 atoms, 60 k-points, 7 steps) on 16 vCPUs (AMD EPYC), summing to 13 min.", "r²SCAN relaxation, 2 runs (8 atoms, spin-polarised): 13 s (150 k-points, 2 steps) and 27 s (128 k-points, 9 steps) on 4 vCPUs (AMD EPYC).", "r²SCAN single point with band energies (8 atoms, 768 k-points, bands at 554 k-points, spin-polarised): 35 s on 16 vCPUs (AMD EPYC).", "The learned potential PET-OMat, relaxations of the shaken end members, with the choice of their supercell (64 atoms): 17 s on 4 vCPUs (Intel Xeon).", "icet and the learned potential PET-OMat, search for a special quasirandom structure, and its relaxation to start DFT from (64 atoms): 22 s on 4 vCPUs (Intel Xeon).", "Together these used 7.4 vCPU-hours.", "Its runs, timed or not, include those on its pure end members."]}}